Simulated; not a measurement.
{"formula": "CaSiO3", "space_group": "P-1", "property": "point defect", "of": {"defect": "P on Si's site", "site": ["Si", "2i", 0.2704, 0.7737, 0.9844]}, "method": {"name": "DD-RSH-CAM supercell at one k-point, with the atoms relaxed from where r²SCAN left them after a search in PBEsol, and corrected for its size, with r²SCAN's changes of energy in a larger supercell of 180 atoms", "program": "VASP 6.6.1, with our DFT code for the band gap and the permittivities, and pydefect 0.10.1 for the correction", "known_error": "Seventeen donors' levels were 0.19 eV from measured ones on average, but the six deeper than 0.1 eV were 0.4 off and the worst 1.7; those tests had no larger supercell and no relaxation in the hybrid."}, "notes": ["Only the nearest neighbours are listed, so longer bonds may be left out. An element's sites are numbered in the order in which the structure lists them.", "In our tests on nine oxides of Zn, Cd or main-group metals, DD-RSH-CAM's gap was always wider than the measured one, by 0.7 eV on average. So this gap may be too wide, and levels may lie nearer one edge or both than is given.", "The remaining notes are on the crystal's structure and ground state.", "A real form can lie above another if it is made at high pressure or temperature. DFT can also misrank two forms, as r²SCAN puts rutile above anatase, and hcp Co above bcc.", "The gap in r²SCAN is typically 20 to 30% too narrow, by our tests."], "structure": {"cell": {"a": 6.654, "b": 6.696, "c": 9.274, "alpha": 69.76, "beta": 83.46, "gamma": 75.98}, "sites": [["Ca", "2i", 0.074, 0.4217, 0.3353], ["Ca", "2i", 0.2378, 0.2553, 0.0006], ["Ca", "2i", 0.4098, 0.768, 0.3525], ["Si", "2i", 0.0432, 0.0218, 0.6986], ["Si", "2i", 0.2704, 0.7737, 0.9844], ["Si", "2i", 0.3929, 0.6609, 0.7063], ["O", "2i", 0.0428, 0.7306, 0.4037], ["O", "2i", 0.1282, 0.6002, 0.0602], ["O", "2i", 0.1367, 0.0044, 0.8627], ["O", "2i", 0.1394, 0.1107, 0.2641], ["O", "2i", 0.2454, 0.9011, 0.6133], ["O", "2i", 0.2677, 0.471, 0.7432], ["O", "2i", 0.3858, 0.8434, 0.0947], ["O", "2i", 0.4124, 0.3836, 0.4058], ["O", "2i", 0.4537, 0.6899, 0.8648]], "relaxed_in": "r²SCAN", "starting_structure": "a measured one from the Crystallography Open Database"}, "values": {"host_band_gap_eV": 8.87, "stable_charges": [1, -1], "transition_levels": [{"charges": "+1/-1", "above_valence_band_eV": 6.91, "below_conduction_band_eV": 1.96}]}, "ground_state": {"method": "r²SCAN", "program": "our DFT code", "energy_above_hull_meV_per_atom": 14, "magnetic_order": "none"}, "notes_on_the_results": {"notes": ["Charges from +1 to −1 were calculated, in a supercell of 90 atoms whose images lie 10.5 Å apart. There, at one mean-value k-point, away from Γ, VASP relaxed 42 defect structures with PBEsol, and then, with r²SCAN, the best at each charge that the defect held. A relaxation stops, often at its first step in the second functional, once it is predicted to gain under 4 meV more in the first or 8 meV in the second, and that gain is counted. One that runs out of steps may have up to 50 meV left. The size correction (after Kumagai and Oba) uses a static permittivity of 7.9 to 9.8 by axis. Each of three sites of Si had its own search through the charges. The numbers here are for the site Si2, on which the defect costs least in r²SCAN, to within 0.05 eV, at a charge of −1.", "VASP then relaxed the perfect cell and four of the defect's structures in DD-RSH-CAM, on the same lattice. The perfect cell's atoms moved by up to 0.07 Å, which gained 0.61 eV, and the defect's structures were given the same moves beforehand. The valence-band top is the perfect cell's highest level, moved by r²SCAN's step from its k-point to the true top. The gap of 8.87 eV is DD-RSH-CAM's by our DFT code on r²SCAN's structure, plus the 0.01 eV by which relaxing widened it at the cell's k-point. DD-RSH-CAM's share of exact exchange falls from 100% at short range to 36% at long range, which is the inverse of the crystal's electronic permittivity, and is half way between at 0.3 Å.", "With r²SCAN, VASP also relaxed the states that are stable or nearly so in a larger supercell, of 180 atoms whose images lie 13.3 Å apart, and corrected them likewise. That changed their energies by +0.01 eV at +1, −0.01 eV at 0 and 0.00 eV at −1. DD-RSH-CAM wasn't run in that cell, and its energies at those charges are given the same changes.", "As the Fermi level rises through the gap, the defect's charge goes from +1 to −1. (+1/−1) lies 6.91 eV above the valence-band top and 1.96 eV below the conduction-band bottom. It takes more than one electron at once (negative U), and there the charge 0 lies 1.28 eV higher.", "Counting from the valence-band top, the study from r²SCAN's energies, in HSE06's gap of 6.6 eV, has (+1/−1) at 5.00 eV. That puts (+1/−1) 1.59 eV below HSE06's conduction-band bottom.", "At a charge of +1, it has 4 O at 1.47 to 1.56 Å, where Si had 4 O at 1.58 to 1.66 Å. At a charge of −1, it has 3 O at 1.54 to 1.69 Å, where Si had 4 O at 1.58 to 1.66 Å (of which 1 O is now 2.76 Å away), and one O atom has moved 1.3 Å away from the defect's site.", "The defect's own relaxation in DD-RSH-CAM gained 0.03 eV at +1, 0.05 eV at 0 and 0.07 eV at −1.", "The levels on the other sites are only for information, and are from r²SCAN's energies in the first supercell, counted from HSE06's valence-band top. On Si3 it costs 0.07 eV more in mid-gap, and has (+1/−1) at 5.05 eV. On Si1 it costs 0.10 eV more in mid-gap, and has (+1/−1) at 5.07 eV.", "The remaining notes are on the crystal's structure and ground state.", "The crystal lies 14 meV per atom above another structure of this formula, a measured one (COD 9005777) in space group P-1 too but with its atoms arranged differently."]}, "run_times": {"this_property": ["Our DFT code, r²SCAN DFPT permittivity and Born charges with their ground state (30 atoms, 32 k-points, further k-points of its own for the field's response): 17 s on 16 vCPUs (AMD EPYC).", "Our DFT code, RPA@r²SCAN dielectric matrix at one q-point with its ground state (30 atoms, 2 k-points, 1,568 empty bands, 150 eV screening cutoff): 45 s on 16 vCPUs (AMD EPYC).", "Our DFT code, DD-RSH-CAM single point (30 atoms, 18 k-points): 2.1 min on 16 vCPUs (AMD EPYC).", "Our DFT code, DD-RSH-CAM's screened stand-in single point with band energies (30 atoms, 18 k-points, bands at 6 k-points): 3.5 min on 16 vCPUs (AMD EPYC).", "Our DFT code, r²SCAN single point (30 atoms, 32 k-points): 10 s on 16 vCPUs (AMD EPYC).", "Our DFT code, HSE06 single point with band energies (30 atoms, 18 k-points, bands at 6 k-points): 2.8 min on 16 vCPUs (AMD EPYC).", "Our DFT code, r²SCAN single point with band energies (30 atoms, 60 k-points, bands at 4 k-points): 13 s on 16 vCPUs (AMD EPYC).", "Our DFT code, r²SCAN DFPT Γ-point phonons, permittivity and Born charges with their ground state (30 atoms, 32 k-points, further k-points of its own for the field's response): 1.9 min on 16 vCPUs (AMD EPYC).", "pydefect, finite-size charge corrections, 58 runs: 2 to 4 s each on 4 vCPUs, summing to 2.6 min.", "Its runs, timed or not, include those on the perfect crystal, and the semilocal search for the defect's structures."]}}